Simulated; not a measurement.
{"material": "amorphous Hf₃₇La₃₁Al₂₅Ba₇ oxide", "nominal_atomic_percent": {"Al": 9.43, "Ba": 2.64, "Hf": 13.96, "La": 11.7, "O": 62.26}, "how_its_cells_were_made": "The learned potential PET-MAD-S 1.6 cooled 6 melts of about 101 atoms (starting temperature 4200 to 4500 K) at 93 to 99 K/ps, with its pressure corrected to DFT's, to 45% of their starting temperature, and then to 300 K in a few ps. VASP, in r²SCAN+rVV10 without spin, then relaxed each glass's atoms and volume at 0 K. Springs kept the hot anions from pairing. So fast a quench leaves more disorder than a real glass has, and the composition may really crystallise or unmix.", "cell": "Number 5 of 6. One cell's values scatter about the glass's.", "atoms_in_the_cell": {"Al": 9, "Ba": 2, "Hf": 14, "La": 13, "O": 63}, "structure": {"method": "A learned potential's quench, last relaxed in r²SCAN+rVV10 by our DFT code.", "cubic_cell_side_angstrom": 11.331, "positions_angstrom": {"Al": [[2.11, 0.81, 4.65], [7.57, 1.46, 7.12], [8.31, 3.44, 9.04], [8.05, 6.65, 3.33], [1.31, 6.92, 8.28], [11.31, 4.26, 7.92], [2.82, 6.56, 5.35], [5.86, 4.95, 8.52], [4.78, 7.6, 7.41]], "Ba": [[2.75, 10.38, 7.76], [10.57, 1.94, 5.64]], "Hf": [[3.51, 8.23, 10.6], [5.19, 1.67, 9.03], [8.92, 4.72, 6.41], [0.58, 1.42, 2.24], [10.15, 7.44, 1.37], [7.53, 3.31, 3.78], [2.78, 6.83, 2.32], [5.32, 8.44, 4.62], [3.91, 10.24, 2.29], [6.6, 8.91, 0.87], [4.13, 4.47, 0.04], [1.49, 1.97, 9.81], [8.17, 8.51, 5.97], [9.81, 2.87, 0.59]], "La": [[5.61, 0.64, 4.82], [6.39, 1.46, 0.88], [3.19, 3.74, 6.9], [3.73, 3.32, 3.27], [10.68, 10.32, 7.39], [6.65, 9.88, 8.81], [0.27, 10.3, 11.17], [0.16, 5.07, 3.84], [7.28, 5.19, 0.69], [8.77, 10.67, 3.18], [0.84, 5.21, 11.13], [0.68, 9.34, 3.93], [9.2, 7.12, 9.24]], "O": [[1.18, 3.02, 7.93], [7.96, 7.57, 1.77], [5.56, 5.32, 10.22], [9.85, 9.32, 5.18], [8.92, 0.42, 6.86], [8.84, 6.67, 6.64], [6.16, 8.51, 6.77], [10.97, 4.67, 6.22], [7.2, 8.16, 10.4], [3.45, 1.62, 5.4], [10.64, 9.32, 2.04], [7.41, 2.01, 8.75], [4.0, 6.74, 0.65], [4.71, 9.55, 0.39], [11.22, 3.4, 1.93], [11.31, 5.78, 8.81], [5.65, 3.08, 4.38], [8.27, 3.46, 10.73], [5.96, 0.19, 10.15], [2.54, 3.74, 10.37], [1.35, 2.33, 3.93], [9.66, 5.75, 0.24], [7.55, 1.27, 3.54], [10.36, 8.3, 10.82], [3.72, 8.0, 6.07], [4.12, 10.11, 4.35], [7.63, 4.94, 8.36], [5.99, 0.56, 7.23], [5.19, 3.42, 8.01], [7.15, 7.35, 4.6], [8.17, 3.1, 1.81], [0.45, 0.3, 9.15], [10.2, 1.0, 0.97], [11.16, 3.16, 10.38], [7.81, 2.87, 6.03], [4.98, 5.92, 7.42], [9.81, 6.7, 3.32], [2.46, 8.8, 1.98], [0.64, 8.48, 7.89], [2.08, 11.31, 3.02], [4.1, 6.9, 3.85], [9.24, 4.23, 4.47], [0.68, 6.66, 1.69], [5.29, 3.88, 1.54], [10.77, 0.43, 3.54], [4.74, 0.75, 2.35], [2.24, 9.65, 10.35], [1.53, 7.1, 4.21], [7.2, 5.2, 2.99], [4.49, 8.54, 8.86], [2.22, 6.84, 9.81], [2.15, 6.07, 7.0], [1.15, 11.12, 5.72], [2.65, 4.82, 1.67], [3.22, 1.36, 8.79], [7.04, 9.92, 4.8], [5.53, 8.91, 2.64], [9.7, 3.54, 7.99], [2.77, 4.79, 4.83], [7.52, 10.57, 1.13], [5.02, 2.67, 10.71], [1.51, 1.14, 0.4], [8.71, 9.05, 7.92]]}}, "density": {"method": "The volume that VASP's r²SCAN+rVV10 gave after the learned potential's quench.", "known_error": "It was 4% from the measured density (root mean square) in 45 oxide glasses and dense films.", "g_per_cm3": 6.65}, "thermal_conductivity": {"method": "Calculated by the harmonic theory of Allen and Feldman, in r²SCAN+rVV10 without spin, by our plane-wave PAW DFT code. That relaxed the cell's atoms again at its volume, to 0.003 eV/Å, and found its force constants by perturbation theory, at 500 eV and Γ. They were interpolated to 4×4×4 wavevectors, with the long-ranged forces of the Born charges. A mode's diffusivity sums its couplings to the others by the heat flux, and we gave that sum's delta function a Gaussian's standard deviation of 1 meV, which is four spacings of the lower half of the modes. The modes have Bose–Einstein statistics, and the structure is frozen at every temperature. Anharmonicity, the long free paths of sound waves, any electrons' heat and a film's interfaces are left out.", "known_error": "It usually reads low, and it failed its check on films. For about 55 bulk oxide glasses at room temperature, it gave a median 0.8 of the measured value, and 0.65 to 1.1 for eight in ten. About a quarter of those were measured as diffusivities, which we multiplied by our own heat capacities. For 19 oxide and nitride films the median was 0.8 too, but that range was 0.5 to 1.6, and it predicted the changes between one laboratory's films no better than assuming none. In–Zn and In–Ga–Zn oxides read 0.45 to 0.75, and no oxide of Hf or Zr could be checked. Other temperatures are nearly unchecked, and the cold values can be much lower still, as Si₃N₄'s was at 100 K.", "at_300_k_w_per_m_k": 0.706, "along_x_y_and_z_at_300_k_w_per_m_k": [0.711, 0.689, 0.717], "by_temperature_w_per_m_k": {"100 K": 0.369, "150 K": 0.498, "200 K": 0.593, "250 K": 0.659, "300 K": 0.706, "400 K": 0.763, "500 K": 0.795, "600 K": 0.814}}, "dielectric_response": {"method": "Perturbation theory in r²SCAN+rVV10 by our DFT code, on a shifted 2×2×2 mesh, with the ions' part from the harmonic modes at Γ. One soft mode can dominate that part in a cell.", "known_error": "These weren't themselves checked against measurements. In 356 oxide cells both constants were a median 2% above those of a method in VASP, whose static constant erred by about 25% against measured oxides. That one was 1.6 to 1.8 times too high for five of nine films with much La or Zr, and only 0.4 to 0.6 of the four highest measured constants, those of Nb₂O₅, SrTa₂O₆, LaLuO₃ and a bismuth borate.", "electronic_dielectric_constant": 3.84, "static_dielectric_constant": 18.3, "mean_born_charges_e": {"Al": 2.77, "Ba": 2.7, "Hf": 4.67, "La": 4.1, "O": -2.37}}, "run_times": ["r²SCAN+rVV10 relaxation, perturbation theory with a field and Allen–Feldman sums in our DFT code (101 atoms): 844 s on 16 vCPUs (AMD EPYC)."]}